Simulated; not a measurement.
{"formula": "Rb3Ag2CaF9", "space_group": "P-3m1", "property": "orbital make-up of the electronic states", "method": {"name": "r²SCAN, with Löwdin's projections of the states", "program": "our DFT code", "known_error": "In our tests on 61 crystals, our DFT code and VASP agreed within 0.05 eV on a centre and 1 point on a share nine times in ten, but another choice of orbitals often changes a share by 10 to 60% of itself, and typically moves a centre by 0.1 eV, or by 0.3 for an early metal's d and 0.7 for a metal's p."}, "notes": ["Our DFT code projects the states on free atoms' orbitals, made orthogonal by Löwdin's method, and our own script averages over energy, so counts and shares are approximate.", "A shell's centre is the mean energy of the middle 80% of its filled states, over all its element's atoms, and its marks are the means around their 10% and 90% points. Its count includes its share of the bonds, so a formally empty shell has one too.", "What a shell has below the lowest energy that is counted, as in the 2s bands of N, O and F, is left out, so its count can be short.", "Energies are from the valence-band top, and states are counted down to −12 eV, or −17 for Rb 4p. A shell may have gaps between its marks, so its centre is a mean and needn't be a level. Weight in a distant band can pull a mark far out, and the centre too.", "The shares of the highest filled and the lowest empty state are means over any states that are degenerate with them. Those within 0.3 eV can differ, since a flatter band nearby can outweigh that state.", "The rest of the states lies in shells that aren't named, such as most elements' outer s, or in no orbital, as between the atoms. Most metals' empty p shells aren't projected on, so their neighbours' counts and shares take in part of that weight.", "The empty d shell of Ca is projected on for the shares, and not for the counts.", "The d shell of Ca is wide enough to take in part of the neighbours' states, so its weight in the filled states can be too high.", "These states are calculated without spin–orbit coupling, which would split Rb 4p.", "The remaining notes are on the crystal's structure and ground state.", "r²SCAN can choose the wrong magnetic order, or give one to a crystal that really has none."], "caution": "The crystal's structure or ground state is in some doubt; see the notes after the results.", "values": {"filled_shells": {"Rb 4p": {"electrons_per_atom": 6.0, "centre_eV": -9.23, "lower_mark_eV": -9.3, "upper_mark_eV": -9.1}, "Ag 4d": {"electrons_per_atom": 9.3, "centre_eV": -2.76, "lower_mark_eV": -5.1, "upper_mark_eV": -0.8}, "F 2p": {"electrons_per_atom": 5.7, "centre_eV": -3.34, "lower_mark_eV": -4.9, "upper_mark_eV": -2.0}}, "shares_within_0.3_eV_of_the_valence_band_top_percent": {"Ag 4d": 58, "F 2p": 38, "Ca 3d": 1, "the rest": 3}, "shares_within_0.3_eV_of_the_conduction_band_bottom_percent": {"Ag 4d": 57, "F 2p": 40, "Ca 3d": 1, "the rest": 2}, "shares_of_the_highest_filled_state_percent": {"Ag 4d": 58, "F 2p": 38, "the rest": 4}, "shares_of_the_lowest_empty_state_percent": {"Ag 4d": 59, "F 2p": 38, "the rest": 3}}, "structure": {"cell": {"a": 6.211, "c": 7.607}, "sites": [["Rb", "1a", 0, 0, 0], ["Rb", "2d", "1/3", "2/3", 0.331], ["Ag", "2d", "1/3", "2/3", 0.8375], ["Ca", "1b", 0, 0, 0.5], ["F", "3e", 0.5, 0, 0], ["F", "6i", 0.1665, 0.8335, 0.67]], "relaxed_in": "r²SCAN", "starting_structure": "a calculated one from the Alexandria database"}, "ground_state": {"method": "r²SCAN", "program": "our DFT code", "energy_above_hull_meV_per_atom": 27, "magnetic_order": "antiferromagnetic"}, "notes_on_the_results": {"notes": ["The highest energy at which Rb 4p holds most of the states is −9.06 eV, and the next band begins 3.10 eV above that.", "The remaining notes are on the crystal's structure and ground state.", "In its magnetic order, a distortion strains the crystal by up to 1.0% and shifts atoms by up to 0.03 Å, which is averaged out in the structure that is given.", "Without a U, the gap in r²SCAN of a compound with moments on an open d shell can be several times too narrow."]}, "run_times": {"this_property": ["Our DFT code, r²SCAN single point with density of states, 2 runs (30 atoms, 60 k-points, 432-point k-mesh for the density of states, spin-polarised): 3.5 to 4.1 min each on 16 vCPUs (Intel Xeon).", "Of these, the runs added for the analysis of the shells (methods run: r²SCAN) used 65 vCPU-minutes.", "Of these, the runs added for the analysis of the band edges (methods run: r²SCAN) used 55 vCPU-minutes.", "A calculation may also rest on runs that weren't added for it."]}}